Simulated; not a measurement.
{"formula": "V3PdN", "space_group": "Pm-3m", "property": "magnetic ground state among collinear orders", "method": {"name": "r²SCAN", "program": "dft", "known_error": "On metals of V to Ni other than oxides and halides in our tests, it told rightly whether a magnet has a net moment or is an antiferromagnet in 82 of 96, made strong magnets' net moments 14% too large on average, and gave moments to 13 of 22 that have no magnetic order. Its competing phases and elements may have used any of our builds. Put on one zero, their energies agreed within 0.13 meV per atom in nine of ten, but about one magnetic run in fifty ended in another state."}, "notes": ["The moments are spins alone, and a site's is that within a sphere whose radius is about 0.4 of its atom's shortest bond.", "Plain r²SCAN's moments in the antiferromagnetic metals that we tested were about right where the measured ones are large, but 1 to 2 μB too high where those are about 2 μB or less. Plain r²SCAN also gives moments, small or large, to many metals that have no magnetic order."], "caution": "Some of these results are doubtful; see the notes after them.", "values": {"magnetic_order": "antiferromagnetic", "kind_of_order_is_decided_in_this_method": true, "net_moment_μB_per_formula_unit": 0.0, "site_moments_μB": {"V": [0.94, -0.94, 0.73, -0.73]}, "list_of_orders": [{"order": "the ground state's order (spins opposed in half of the V–V pairs at 2.79 Å and 2/3 of the bridged V–V pairs at 3.94 Å)", "energy_meV_per_magnetic_atom": -42}, {"order": "spins opposed in 2/3 of the V–V pairs at 2.79 Å and 1/3 of the bridged V–V pairs at 3.94 Å", "energy_meV_per_magnetic_atom": -38}, {"order": "spins opposed in 1/3 of the V–V pairs at 2.79 Å and 1/3 of the bridged V–V pairs at 3.94 Å", "energy_meV_per_magnetic_atom": -34}, {"order": "spins opposed in half of the V–V pairs at 2.79 Å and all of the bridged V–V pairs at 3.94 Å", "energy_meV_per_magnetic_atom": -32}, {"order": "parallel spins", "energy_meV_per_magnetic_atom": 0}]}, "structure": {"cell": {"a": 3.946}, "sites": [["V", "3c", 0, 0.5, 0.5], ["Pd", "1a", 0, 0, 0], ["N", "1b", 0.5, 0.5, 0.5]], "relaxed_in": "r²SCAN", "starting_structure": "a calculated one from the Alexandria database"}, "ground_state": {"method": "r²SCAN", "program": "dft", "energy_above_hull_meV_per_atom": 29}, "notes_on_the_results": {"notes": ["By their coarse meshes of k-points, the list's energies can be several meV off.", "Spins are opposed in half of the V–V pairs at 2.79 Å and in 2/3 at 3.95 Å. The spins form (110) layers 1.4 Å apart, two up and two down. The pairs that N bridges at over 140° are V–N–V at 3.95 Å (180°), 2/3 opposed.", "This is the lowest state found from seven collinear starts. The list's distances and energies, per V, are from rougher runs with fewer k-points, on the structure relaxed from parallel spins. With the two compared states relaxed and with the full k-points, this state lies 46 meV per V below parallel spins. The list leaves out further states, from −6.0 up.", "In its magnetic order, a distortion strains the crystal by up to 0.7% and shifts atoms by up to 0.03 Å, which is averaged out in the structure that is given."]}}